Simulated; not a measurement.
{"formula": "Ba2Au3Sn", "space_group": "Pmm2", "property": "electric field gradients and quadrupole couplings", "method": {"name": "r²SCAN", "program": "dft", "known_error": "These runs use's own PAW data, which differ from the ground state's."}, "notes": ["The gradients are for atoms at rest. Vzz is the tensor's principal value of largest size. A coupling is the size of eQVzz/h, for the isotope's tabulated quadrupole moment Q (Stone, IAEA, INDC(NDS)-0833, 2021). A site's number counts its element's sites in the structure's order.", "Spin–orbit coupling is left out, which can move the gradients at and beside Au and Sn. In our tests it moved some heavy elements' by next to nothing, and Bi's in Bi₂Se₃ by over half."], "caution": "Some of these results are doubtful; see the notes after them.", "values": {"sites": {"Ba1": {"Vzz_1e21_V_per_m2": 2.11, "asymmetry": 0.31, "isotope": "137Ba", "quadrupole_coupling_size_MHz": 12.1, "highest_NQR_line_MHz": 6.12}, "Ba2": {"Vzz_1e21_V_per_m2": 4.78, "asymmetry": 0.8, "isotope": "137Ba", "quadrupole_coupling_size_MHz": 27.3, "highest_NQR_line_MHz": 15.1}, "Au1": {"Vzz_1e21_V_per_m2": 35.0, "asymmetry": 0.31, "Vzz_axis": "along a", "isotope": "197Au", "quadrupole_coupling_size_MHz": 463, "highest_NQR_line_MHz": 235}, "Au2": {"Vzz_1e21_V_per_m2": 39.2, "asymmetry": 0.97, "isotope": "197Au", "quadrupole_coupling_size_MHz": 518, "highest_NQR_line_MHz": 297}, "Au3": {"Vzz_1e21_V_per_m2": 36.6, "asymmetry": 0.68, "Vzz_axis": "along a", "isotope": "197Au", "quadrupole_coupling_size_MHz": 485, "highest_NQR_line_MHz": 260}, "Sn": {"Vzz_1e21_V_per_m2": 16.0, "asymmetry": 0.35}}}, "structure": {"cell": {"a": 4.268, "b": 4.916, "c": 8.425}, "sites": [["Ba", "1a", 0, 0, 0], ["Ba", "1b", 0, 0.5, 0.465], ["Au", "1c", 0.5, 0, 0.3208], ["Au", "1c", 0.5, 0, 0.6615], ["Au", "1d", 0.5, 0.5, 0.1394], ["Sn", "1d", 0.5, 0.5, 0.8034]], "relaxed_in": "r²SCAN", "starting_structure": "a calculated one from the Alexandria database"}, "ground_state": {"method": "r²SCAN", "program": "dft", "energy_above_hull_meV_per_atom": 42, "magnetic_order": "none"}, "notes_on_the_results": {"notes": ["By Löwdin's projections in the DFT code, Au1's d orbitals hold 9.74 electrons, and dxy + dx²−y² − (dxz + dyz)/2 − dz² is 0.00, with z along the axis of Vzz; Au2's d orbitals hold 9.70 electrons, and dxy + dx²−y² − (dxz + dyz)/2 − dz² is −0.05, with z along the axis of Vzz; Au3's d orbitals hold 9.71 electrons, and dxy + dx²−y² − (dxz + dyz)/2 − dz² is −0.02, with z along the axis of Vzz. These counts move charge from anions to cations, so they compare only between sites with like neighbours, and to about 0.03 electron. A positive imbalance makes Vzz more positive, but uneven p orbitals, which aren't counted, often outweigh it.", "The gradient at Au1, Au2 and Au3 is less sure than the known error says. Those of linear gold(I) were 11 to 38% too small, and those of square-planar gold(III) up to 1.9 mm/s off, most of all where the measured one is near zero.", "At Ba1, Ba2 and Sn, a coarser mesh of k-points may change the gradient by up to a quarter, or by 0.04 × 10²¹ V/m² where it is small.", "Where the asymmetry is near 1, Vzz's sign and axis say little."]}, "run_times": {"this_property": ["r²SCAN single point with electric field gradients (6 atoms, 2,156 k-points): 84 s on 4 vCPUs (Intel Xeon).", "r²SCAN single point with electric field gradients on a coarser k-mesh as a check (6 atoms, 1,080 k-points): 75 s on 4 vCPUs (Intel Xeon).", "r²SCAN single point (6 atoms, 500 k-points): 34 s on 4 vCPUs (AMD EPYC).", "Together these used 13 vCPU-minutes."]}}